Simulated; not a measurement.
{"formula": "Cu2WSe4", "space_group": "P-42m", "property": "large polarons", "method": {"name": "r²SCAN+rVV10, by Fröhlich's model and Feynman's solution of it, from the band masses, the Born charges and the vibrations at Γ, with the response to a field in r²SCAN", "program": "dft", "known_error": "In our tests on six simple semiconductors and halides, the electrons' coupling lay within 20% of the value that follows from measurements in five (listed by Devreese, arXiv:cond-mat/0004497) and was half of it in CuCl (whose measured phonon we took from memory), and holes, edges of d or f bands and compounds of Pb, Bi or Po weren't tested."}, "notes": ["Spin–orbit coupling is left out. Where an edge is made of the levels of W or Se, other than s levels, it can change that carrier's mass severalfold, and the other values change with the mass.", "Masses are in electron masses, at the polar phonons' energy from each band edge, and α is the Fröhlich coupling. The model leaves out short-range forces, which can trap a carrier whatever its α.", "The remaining notes are on the crystal's structure and ground state.", "r²SCAN+rVV10 puts Cu's and Ag's filled d levels too high, so such a compound's gap is typically 0.6 to 1.1 eV too narrow, and can close."], "caution": "Some of these results are doubtful; see the notes after them.", "values": {"electron_frohlich_coupling": 0.202, "electron_polaron_binding_meV": 4.7, "electron_polaron_mass_m_e": 0.94, "hole_frohlich_coupling": 0.226, "hole_polaron_binding_meV": 5.1, "hole_polaron_mass_m_e": 1.1, "mean_longitudinal_polar_phonon_meV": 23}, "structure": {"cell": {"a": 5.511, "c": 5.514}, "sites": [["Cu", "2e", 0.5, 0, 0], ["W", "1a", 0, 0, 0], ["Se", "4n", 0.2433, 0.2433, 0.2559]], "relaxed_in": "r²SCAN+rVV10", "starting_structure": "a calculated one from the Alexandria database"}, "ground_state": {"method": "r²SCAN+rVV10", "program": "dft", "energy_above_hull_meV_per_atom": 14, "magnetic_order": "none"}, "notes_on_the_results": {"notes": ["ε∞ is 6.64 and ε₀ is 7.02, and 1/ε∞ − 1/ε₀, as a mean over directions, is 0.00845. The longitudinal polar modes that screen most lie between 11 and 38 meV. One mean stands for them only roughly.", "Electrons, at X: the conductivity mass is 0.91, and α uses ⟨√m⟩² = 0.93. Summed over the polar modes, α is 0.20, and with a mean phonon of 23 meV the length √(ħ/2mω) is 13.3 Å. The polaron is bound by 4.7 meV, and its mass is 0.94.", "Holes, at A: the conductivity mass is 1.1, and α uses ⟨√m⟩² = 1.0, over 3 bands. Summed over the polar modes, α is 0.23, and with a mean phonon of 22 meV the length √(ħ/2mω) is 12.8 Å. The polaron is bound by 5.1 meV, and its mass is 1.1. By direction and band, the masses run from about 0.22 to 20 or more, so one mass stands for them only roughly. At 0.57 Å⁻¹ from this edge the band is still within 0.04 eV of it, so these carriers' values are rough.", "Each band within 0.12 eV of an edge is calculated out to 0.4 Å⁻¹ from it, and interpolated smoothly between the calculated directions. The conductivity mass is from the carriers' mean squared speed in those bands, by Boltzmann's weights. Their kT is set to two fifths of the phonons' energy, so that a parabolic band's current would be carried at that energy.", "For the coupling and the range of masses, a band is taken as a parabola in each direction, which understates α and the polaron's mass where it flattens further out. Where it doesn't reach the phonons' energy, the parabola is fitted where it comes nearest to that, and is rough. In the coupling, a split-off band counts by its Boltzmann factor at 300 K, or is left out if it's over 0.04 eV away and flat in some direction. A polaron's mass is the conductivity mass times the factor that Feynman's whole solution gives for the ellipsoid that best fits its band.", "With so narrow a calculated gap, ε∞ and a light band's mass can be far off, and the polarons' values with them.", "The remaining notes are on the crystal's structure and ground state.", "Another structure of this formula, one from the Materials Project in space group I-42m, lies 8 meV per atom below the crystal."]}, "run_times": {"this_property": ["r²SCAN+rVV10 finite-difference Γ-point phonons with their ground state (7 atoms, 5×5×5 k-mesh): 28 s on 16 vCPUs (AMD EPYC).", "r²SCAN DFPT permittivity and Born charges with their ground state (7 atoms, 5×5×5 k-mesh, further k-points of its own for the field's response): 28 s on 16 vCPUs (Intel Xeon).", "r²SCAN+rVV10 single point with band energies, 5 runs (7 atoms, 48 k-points): from 5 s (bands at 7 k-points) to 9 s (bands at 49 k-points) on 4 vCPUs (AMD EPYC), summing to 35 s.", "r²SCAN+rVV10 single point with band energies (7 atoms, 48 k-points, bands at 169 k-points): 68 s on 4 vCPUs (Intel Xeon).", "Together these used 22 vCPU-minutes."]}}